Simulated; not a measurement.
{"defect": "a dangling bond on Si, backed by two Si and one O", "passivant": "B in place of the Si", "place": "0.8 Å into the Si₀.₇₅Ge₀.₂₅ from interface 2, strained Si₀.₇₅Ge₀.₂₅(001) under SiO₂", "stack": "SiO₂ on strained Si₀.₇₅Ge₀.₂₅(001)", "series": ["one dangling bond's passivants (at H111, a dangling bond on Si, backed by two Si and one O) in a stack of SiO₂ on strained Si₀.₇₅Ge₀.₂₅(001), by the passivant", "B in place of the Si on the dangling bonds in a stack of SiO₂ on strained Si₀.₇₅Ge₀.₂₅(001)", "B in place of the X (X is the site's own atom), at the dangling bond that H111 leaves in a stack of SiO₂ on Si(001) (model 3), and in stacks of the same bonding, by the channel's share of Ge"], "model": "The clean cell has 208 atoms and is 10.9 × 10.9 Å in the plane. It repeats 18 Å of Si₀.₇₅Ge₀.₂₅ and 12 Å of amorphous SiO₂, with no vacuum. In the plane the Si₀.₇₅Ge₀.₂₅ has r²SCAN's lattice constant of Si (a = 5.444 Å). The alloy is ordered, but its atoms that bond to the film's anions are all Si, and so are those that bear H. Its band edges are those of a 16-atom cell of another order, which in r²SCAN lay within 0.06 eV (about 10% of the gap) of the mean of six random 64-atom ones. The film is one small, fully bonded network of about 2.2 g/cm³, which stands in for the glass. The channel's atoms with one, two and three bonds to O number 2, 5 and 2 at interface 1, and 2, 5 and 0 at interface 2. The cell has the bonds of a model of SiO₂ on Si(001). That is one of 48 networks that were annealed by switching bonds under a model of springs, with six H atoms on chosen sorts of site. The learned potential PET-MAD relaxed the lowest, and r²SCAN chose among eight for a low energy, a clean gap, a small field in the channel and a usual density. The cell was aged until 47 anneals and pushes with PET-MAD proposed nothing that r²SCAN put 0.01 eV lower. r²SCAN then relaxed its atoms and its period. A real interface has many local structures, and this is only one. The disorder of so small a cell leaves a built-in field of about 0.5 V/nm in the film, in HSE06, which shifts its levels with depth. The alloy's order has two planes of pure Si and two of half Ge in turn, which a trend with depth will follow. The three planes beside interface 2 have no Ge.", "method": "Plane-wave PAW DFT in our DFT code, with waves that fade out about a cutoff of 510 eV and end at 561, the one k-point (¼, ¼, ¼) and 0.01 eV of Gaussian smearing. The meta-GGA r²SCAN and the screened hybrid HSE06 each relaxed all the atoms, at a fixed lattice. The learned potential PET-MAD, which knows no charge, relaxed 11 starts of the bare defect and 16 with the passivant, and proposed their forms. Rough neutral single points, and then the relaxed states' orbitals, suggested which charges could be stable with the Fermi level between about -1.6 and 2.5 eV on HSE06's scale below. No charge past ±4 was tried, nor past ±2 in a cell that differs from the clean one only by an O atom or an added H. r²SCAN relaxed the likeliest forms, and any that were built by rule, with the charge +1, 0 or −1 when bare and +2, +1, 0 or −2 with the passivant. HSE06 relaxed the lowest of them, and further starts. Each charge's lowest state was then solved again with a free spin and a search for lower electronic states. A charge counts only if it stays at the defect, and its periodic images are removed by this study's own solution of Komsa and Pasquarello's model for layered dielectrics. The single points are only of the charges that HSE06 holds. So small a cell can't show a shallow level. A layer's band edges are calculated apart, in the same functional on a k-mesh, and lined up by the potential at its inner atoms. They are the bulk material's, and lack a thin layer's confinement, though a monolayer's are those of the lone sheet. A crystal's have r²SCAN's shift from spin–orbit coupling, which nothing else has, and a glass's lie in the tails of its bands. No energy has vibrations or temperature.", "known_errors": "Against 10 measured activation energies of H₂'s reaction with dangling bonds and of the H's loss, with zero-point terms, HSE06 was 0.35 eV off on average (16% of their size). That missed our marks, but beat predicting no change between like cases. The others' mean misses were: HISS 0.36 eV (17%), r²SCAN 0.39 eV (18%). At the Si and Ge of a channel, its barriers counted from H₂ in the gas were on average 0.33 eV too low (21%), and its energies to free an H atom 0.48 eV too high (18%). Some of the measured barriers count from H₂ dissolved in the oxide, which could move that first error by 0.1 eV (6%) either way. Those are all in Si, SiGe, SiC or SiO₂, and no other material's, passivant's or step's energy was checked. r²SCAN's anharmonic X–H stretches were on average 2.6% from 12 measured ones, some of them on free surfaces. That failed our check, as it did no better between like cases than predicting no change. Against 10 measured levels of dangling bonds at Si and SiC under SiO₂, HSE06 was 0.58 eV off on average (28% of the gap). That failed our check, as it did no better between like cases than predicting no change. On Si its +1/0 levels were on average 0.31 eV too low (28%), and its 0/−1 levels 0.13 eV too high (12%). On SiC those of a C adatom over a second-layer C, which may not be the measured centre, were 2.01 eV too high (62%). Against 46 measured levels of main-group defects in bulk crystals, placed in the middle of such stacks' channels, HSE06 gave a value for 43, and was 0.13 eV off on average (7% of the gap). That missed our marks, but beat predicting no change between like cases. Against 24 measured levels of transition metals placed likewise, HSE06 was 0.18 eV off on average (13% of the gap). That passed our check. Against 9 measured levels in insulators, which are less surely assigned, HSE06 gave a value for 7, and was 0.54 eV off on average (8% of the insulator's calculated gap), mostly too low. That missed our marks, but beat predicting no change between like cases. Against 36 measured valence offsets at insulators, HSE06 was 0.73 eV off on average (36% of their size), mostly too low. That missed our marks, but beat predicting no change between like cases. HSE06's isotropic hyperfine couplings were a median of 22% from 9 measured ones. That missed our marks, but beat predicting no change between like cases. A 4×4 k-mesh moved r²SCAN's formation energies of seven defects by up to 0.03 eV (about 1%) in a stack on Si that is 12 Å wide, and a Si vacancy's by 0.18 eV (about 5%) in one of 11 Å. The search for forms had one round unless the method says two, and it can miss a lower one, above all in a glass. After one round, a harder search put some charge over 0.1 eV lower in r²SCAN in 18 of 70 random defects, by 0.55 eV on average (19% of those formation energies) and up to 1.3. After two, a third round did so in 8 of 50 others, by 0.47 eV on average (23% of those formation energies) and up to 1.0. A state with fewer than two unpaired electrons had our DFT code's light search for lower electronic states, and its standard one lowered none of 180 such states. In 139 defects, VASP's r²SCAN levels on the same structures differed by 0.02 eV on average (0.8% of the first layer's HSE06 gap). In 73 cases drawn at random, a wider search from another seed found a passivated form over 0.1 eV lower in r²SCAN for 21, by up to 3.44 eV (74% of its binding energy). In 69 cases, VASP's r²SCAN binding energy on the same structures differed by 0.03 eV on average (0.5%).", "notes": ["Bare: At a level outside the gap of Si₀.₇₅Ge₀.₂₅, one of the two charges would in time give its carrier to those bands. It stays at the defect here, since this thin cell's gap is wider or its own atoms hold it.", "With the passivant: Other charges were tried only in r²SCAN, which gave none that HSE06 took up. This cell can't show a shallow level."], "conventions": "Edges, levels and orbitals count from each functional's own valence edge of Si₀.₇₅Ge₀.₂₅, where that layer comes nearest to the bare defect. A built-in field makes that edge vary with depth, which moves any energy that changes the charge. A binding energy is what it takes to remove the passivant, and a reaction energy is negative where passivation gives energy off. A solid element has its r²SCAN structure, a dense k-mesh, and no spin unless it's Cr, Mn, Fe, Co or Ni. An energy at an edge or at mid-gap has the Fermi level there in Si₀.₇₅Ge₀.₂₅, and each defect in its lowest held charge. Atoms keep their numbers in the clean stack, added ones follow those, and z runs across the layers. Each near atom is at its periodic image nearest the defect, so a bond may cross the cell's edge. An IAO charge is an atom's charge in our DFT code's intrinsic atomic orbitals.", "band_edges_eV": {"HSE06": {"Si₀.₇₅Ge₀.₂₅": {"valence": 0.0, "conduction": 0.91}, "amorphous SiO₂": {"valence": -4.39, "conduction": 3.08}}, "HISS": {"Si₀.₇₅Ge₀.₂₅": {"valence": 0.0, "conduction": 1.17}, "amorphous SiO₂": {"valence": -4.91, "conduction": 3.64}}, "TASK": {"Si₀.₇₅Ge₀.₂₅": {"valence": 0.0, "conduction": 0.84}, "amorphous SiO₂": {"valence": -4.13, "conduction": 4.37}}, "r²SCAN": {"Si₀.₇₅Ge₀.₂₅": {"valence": 0.0, "conduction": 0.57}, "amorphous SiO₂": {"valence": -3.77, "conduction": 2.59}}, "G₀W₀ from HSE06, in the bulk crystal, on HSE06's scale, with no like correction to the defect's levels": {"known_error": "G₀W₀'s edges aren't shown to be better than the hybrids'. It has no vertex terms or vibrations, its gap of Si is 1.41 eV, or 26% over the 1.12 measured at room temperature, and a start from r²SCAN made seven crystals' gaps 6 to 15% narrower.", "Si₀.₇₅Ge₀.₂₅": {"valence": -0.55, "conduction": 0.63}}}, "reaction_energy_at_mid-gap_eV": {"exchanging atoms with α-rhombohedral B and Si": {"HSE06": -0.49, "HISS": -0.4, "r²SCAN": -0.44}}, "effect on the gap of Si₀.₇₅Ge₀.₂₅": {"bare, it has a deep level in the gap; with the passivant, it is neutral across the gap": ["HSE06", "HISS", "r²SCAN"]}, "lowest_held_charges_as_the_Fermi_level_rises_through_that_gap": {"bare": {"HSE06": ["+1", "0"], "HISS": ["+1", "0"], "TASK": ["+1", "0"], "r²SCAN": ["+1", "0"]}, "passivated": {"HSE06": ["0"], "HISS": ["0"], "r²SCAN": ["0"]}}, "charge_transition_levels_eV": {"bare": {"+1/0": {"HSE06": 0.31, "HISS": 0.42, "TASK": 0.11, "r²SCAN": 0.06}, "0/−1": {"HSE06": 1.05, "HISS": 1.46, "TASK": 1.04, "r²SCAN": 0.9}}, "passivated": "No deep level was found."}, "agreement_of_the_functionals": {"all_give_the_reaction_with_the_elements_one_sign": true, "all_give_one_effect_on_the_gap": true}, "bare_at_mid-gap_in_HSE06": [{"charge": "0", "net_spin_moment_mu_B": 1, "atoms": [{"atom": "Si1", "bonds_angstrom": {"O154": 1.634, "Si10": 2.321, "Si9": 2.327}, "bond_angles_degrees": [109.9, 110.3, 117.2], "iao_charge": 0.55, "iao_charge_in_the_clean_stack": 0.69}], "largest_move_of_a_host_atom_angstrom": {"within 5 Å": 0.39, "beyond": 0.07}, "hirshfeld_spins": {"Si1": 0.53}, "hyperfine_couplings_MHz": [{"atom": "Si1", "isotope": "Si-29", "isotropic": -474.5, "principal_values": [-604.9, -411.6, -407.0]}, {"atom": "Si22", "isotope": "Si-29", "isotropic": -43.3, "principal_values": [-53.4, -39.0, -37.5]}, {"atom": "O187", "isotope": "O-17", "isotropic": -42.9, "principal_values": [-51.1, -38.8, -38.7]}, {"atom": "Si9", "isotope": "Si-29", "isotropic": -32.5, "principal_values": [-42.6, -29.0, -25.9]}], "localised_orbitals": [{"eV": -0.06, "spin": "up", "filling": 1.0, "share_on_the_near_atoms": 0.81, "largest_shares": {"Si1": 0.41, "Si9": 0.08, "Si10": 0.07, "O154": 0.06}}], "included_correction_for_periodic_images_eV": 0.0}], "passivated_in_HSE06": [{"charge": "0", "net_spin_moment_mu_B": 0, "atoms": [{"atom": "B209", "bonds_angstrom": {"O154": 1.341, "Si10": 2.071, "Si9": 2.081}, "bond_angles_degrees": [116.4, 119.5, 123.0], "iao_charge": 0.06}], "new_bonds_angstrom": {"Si9–B209": 2.08, "Si10–B209": 2.07, "O154–B209": 1.34}, "largest_move_of_a_host_atom_angstrom": {"within 5 Å": 0.45, "beyond": 0.16}, "included_correction_for_periodic_images_eV": 0.0, "near_atoms_angstrom": {"B209": [0.0, 0.0, 0.0], "O154": [-0.45, -0.48, -1.17], "Si10": [1.55, -0.97, 0.97], "Si9": [-1.0, 1.47, 1.08], "Si129": [-1.4, -1.11, -2.35], "O187": [2.43, 1.95, -1.29], "Si19": [0.3, -2.37, 2.42], "Si22": [-2.4, 0.27, 2.51], "O185": [-2.42, -2.14, -1.63], "Si6": [-2.58, 2.69, -0.14], "O189": [-2.18, 0.11, -3.07], "Si4": [2.72, -2.6, -0.3], "Si17": [0.31, 2.99, 2.34], "Si18": [2.99, 0.35, 2.35], "O156": [-1.68, 3.21, -1.4], "O199": [-0.48, -1.94, -3.38], "Si8": [-2.85, -2.75, -0.15]}}], "charges_tried_and_not_held_with_the_passivant": {"r²SCAN": {"+2": "a hole lay in the stack's own filled states, wholly or in part", "+1": "a hole lay in the stack's own filled states, wholly or in part", "−2": "an electron lay in the stack's own empty states, wholly or in part"}}, "run_times": ["r²SCAN relaxation in our DFT code, 11 runs (207 to 208 atoms): 37 to 151 s each on 16 vCPUs (AMD EPYC).", "search of the defect's forms with the learned potential PET-MAD, 2 runs (207 atoms): 125 to 244 s each on 16 vCPUs (AMD EPYC).", "r²SCAN single point with a search for lower states in our DFT code, 4 runs (207 to 208 atoms): 79 to 110 s each on 16 vCPUs (AMD EPYC).", "r²SCAN rough single points on the proposed forms in our DFT code, 4 runs (207 atoms): 13 to 83 s each on 16 vCPUs (AMD EPYC, Intel Xeon).", "HSE06 relaxation in our DFT code, 4 runs (207 to 208 atoms): 206 to 392 s each on 16 vCPUs (AMD EPYC).", "HSE06 single point with a search for lower states in our DFT code, 2 runs (207 to 208 atoms): 29 to 34 s each on one H100.", "HSE06 relaxation in our DFT code (207 atoms): 24 s on one H200.", "HSE06 single point with a search for lower states in our DFT code, 3 runs (207 atoms): 31 to 36 s each on one H200.", "HISS single point with a search for lower states in our DFT code, 4 runs (207 to 208 atoms): 46 to 58 s each on one H200.", "TASK single point with a search for lower states in our DFT code, 4 runs (207 to 208 atoms): 87 to 117 s each on 16 vCPUs (AMD EPYC).", "r²SCAN relaxation in our DFT code, 7 runs (207 atoms): 12 to 16 s each on one H100.", "r²SCAN single point with a search for lower states in our DFT code (207 atoms): 11 s on one H100.", "HSE06 relaxation in our DFT code (207 atoms): 14 s on one H100.", "HISS single point with a search for lower states in our DFT code (207 atoms): 46 s on one H100."]}